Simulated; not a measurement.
{"formula": "SrFe2OS2", "space_group": "Pmmn", "property": "lattice thermal conductivity", "of": {"temperature_K": 600}, "method": {"name": "the phonons' Boltzmann equation with three-phonon, four-phonon and isotope scattering but none by spins, and wave-like tunnelling between branches, on forces from r²SCAN", "program": "The DFT code, phono3py 4.13 and FourPhonon 1.3, with our own scripts for the force constants", "known_error": "In our tests near 300 K, some in PBEsol, crystals that were too anharmonic for this method or had imaginary modes came out at 0.3 to 4 times the measured value."}, "notes": ["The crystal is taken as perfectly ordered, and any mixing of its elements on one kind of site, as in a solid solution, would usually lower the conductivity, and greatly if their masses differ widely.", "Wavevectors q are in the reciprocal axes of the conventional cell.", "The remaining notes are on the crystal's structure and ground state.", "r²SCAN can choose the wrong magnetic order, or give one to a crystal that really has none."], "caution": "Some of these results are doubtful; see the notes after them.", "values": {"conductivity_W_per_m_K": null}, "structure": {"origin_choice": 2, "cell": {"a": 3.857, "b": 9.212, "c": 6.323}, "sites": [["Sr", "2a", 0.25, 0.25, 0.0017], ["Fe", "4e", 0.25, 0.5704, 0.3847], ["O", "2b", 0.25, 0.75, 0.2462], ["S", "4e", 0.25, 0.5481, 0.7469]], "relaxed_in": "r²SCAN", "starting_structure": "a calculated one from the Materials Project"}, "ground_state": {"method": "r²SCAN", "program": "dft", "energy_above_hull_meV_per_atom": 0, "magnetic_order": "antiferromagnetic"}, "notes_on_the_results": {"notes": ["The conductivity isn't settled, since in displacements as large as thermal motion's at 600 K the cubic forces are 32.9% of the harmonic ones, and we trust force constants of the lattice at rest only up to 30%. Its phonons' widths are on average 4.6% of their frequencies. The fitted force constants give no imaginary phonon.", "The solution itself came to 2.11 W/(m K), as a mean over directions. That and the figures below may be far off, and count as no values. In our tests, crystals that were too anharmonic mostly came out at 0.4 to 0.9 times their measured conductivities, but CuI at 4 times. The force constants were fitted to the forces in 58 randomly displaced supercells, with Born charges found by perturbation theory with PBEsol+U, on the crystal as relaxed in that, with a U of 3.5 eV on Fe.", "By direction, the solution came to 2.61 W/(m K) along a, 1.89 along b and 1.82 along c.", "The forces are those of the antiferromagnetic state that was calculated, at 0 K. Its spins then have less symmetry than the crystal, so the fit averages the force constants over their domains, and misses the harmonic forces by 2.5%. Heat that the spins carry is left out, and so is their scattering of phonons. That scattering would lower the lattice's part, above all where the spins are disordered. In our test at 300 K, MnF₂, MnO and MnTe, and NiO and Fe₂O₃ with a U, came out at 0.7 to 1.4 times their measured conductivities, but Cr₂O₃ at 3.4 times.", "The heat capacity is 2.14 MJ/(m³ K). In displacements as large as classical thermal motion's, the cubic forces are 33% of the harmonic ones. The strongest bonds set that figure, which says little of a loosely held atom. Over all the modes, most of which carry little heat, the phonons' widths are on average 4.6% of their frequencies. Four-phonon collisions make 15% of the scattering of those that carry the heat.", "Half of the heat is carried by phonons below 53 cm⁻¹, and nine tenths below 122, in a spectrum that reaches 645 and whose widest gap runs from 473 to 591. Half is carried by free paths of over 16 nm, in modes that hold 0.85% of the heat capacity. Half is carried by phonons that are faster than 2.5 km/s, and half by those that live longer than 5.2 ps. These medians follow whichever modes still carry the heat, so more scattering can raise them.", "By frequency, 36% of the heat is carried below 40 cm⁻¹, and from there, in steps of 20 cm⁻¹, the shares are 20, 20, 10, 4, 3 and 3%, with 5% above 160. By branch, counted from the lowest at each wavevector, the first 6 carry 23, 24, 26, 4, 5 and 3%, and the other 30 together 15%.", "These are the 8 modes with the largest shares of the heat on this mesh of 675 wavevectors, each with its number of equivalent wavevectors, its frequency, speed and lifetime, and their joint share: branch 3 at q = (0, 0, 1/9), ×2, 28 cm⁻¹, 4.8 km/s, 37 ps, 4.1%; branch 3 at q = (1/15, 0, 0), ×2, 31 cm⁻¹, 5.3 km/s, 27 ps, 3.5%; branch 2 at q = (1/15, 0, 1/9), ×4, 26 cm⁻¹, 3.0 km/s, 42 ps, 3.3%; branch 3 at q = (0, 1/5, 0), ×2, 34 cm⁻¹, 4.5 km/s, 19 ps, 2.5%; branch 1 at q = (1/15, 1/5, 0), ×4, 25 cm⁻¹, 2.6 km/s, 31 ps, 2.1%; branch 1 at q = (0, 1/5, 1/9), ×4, 24 cm⁻¹, 2.4 km/s, 34 ps, 1.9%; branch 2 at q = (1/15, 1/5, 1/9), ×8, 32 cm⁻¹, 2.8 km/s, 14 ps, 1.9%; branch 3 at q = (1/15, 1/5, 1/9), ×8, 53 cm⁻¹, 4.6 km/s, 5.2 ps, 1.8%. The modes nearest Γ also stand for the longer waves that the mesh misses, so their shares, and those of the lowest frequencies, depend on the mesh.", "It would be 18% higher without four-phonon scattering, the same with one isotope of each element, and 1% lower by relaxation times, which treat every collision as resisting the flow. Tunnelling between modes gives 9% of it, or 0.19 W/(m K), which is left out of the shares of the heat above. Our own correction for the longest sound waves, which phono3py's mesh samples poorly, gives 13% of the conductivity. In grains of 100 nm, whose walls scatter every phonon, it is 1.65 W/(m K), or 78% as much. Of the heat in those grains, tunnelling aside, half is carried below 62 cm⁻¹ and nine tenths below 138, and the lowest three branches carry 65%. With the bulk crystal's tunnelling, the conductivity within such a grain is 2.09 W/(m K) along a, 1.48 along b and 1.37 along c. Tunnelling isn't calculated again for the mean values without four-phonon scattering, with one isotope of each element and in grains, but is held at 0.19 W/(m K).", "By the fitted force constants, the lowest optical mode at Γ is 82 cm⁻¹, with 41% of its kinetic energy on Fe, 38% on Sr and 17% on S; and the lowest mode of the waves that double the cell, at q = (0, 1/2, 0), is 46 cm⁻¹, moving the atoms mostly along c, with 39% of its kinetic energy on Fe, 35% on Sr and 21% on S.", "At 600 K its phonons are strongly damped. Heat then also shifts their frequencies, which is left out, and can change the value by a third or more.", "A separate calculation of its harmonic spectrum, by frozen waves, found no imaginary mode at its own wavevectors.", "The remaining notes are on the crystal's structure and ground state.", "In its magnetic order, a distortion strains the crystal by up to 1.0% and shifts atoms by up to 0.05 Å, which is averaged out in the structure that is given.", "Without a U, the gap in r²SCAN of a compound with moments on an open d shell can be several times too narrow."]}, "run_times": {"this_property": ["Drawing of randomly displaced supercells: 2 s on 4 vCPUs (Intel Xeon).", "r²SCAN single point, 62 runs (spin-polarised): from 49 s (72 atoms, 6 k-points) to 6.4 min (120 atoms, 6 k-points) on 16 vCPUs (AMD EPYC), summing to 2.5 h.", "PBEsol+U single point, 4 runs (24 atoms, spin-polarised): from 13 s (12 k-points, light settings) to 24 s (24 k-points) on 4 vCPUs (AMD EPYC), summing to 75 s.", "PBEsol+U single point (24 atoms, 80 k-points, spin-polarised): 17 s on 16 vCPUs (AMD EPYC).", "PBEsol+U search for the lowest filling of the orbitals, 2 runs (24 atoms, 8 k-points, spin-polarised, light settings): 19 to 62 s each on 4 vCPUs (AMD EPYC).", "PBEsol+U relaxation (24 atoms, 24 k-points, spin-polarised, 9 steps): 32 s on 16 vCPUs (AMD EPYC).", "PBEsol+U single point with band energies, 3 runs (24 atoms, 80 k-points, spin-polarised): from 26 s (bands at 15 k-points) to 42 s (bands at 76 k-points) on 16 vCPUs (AMD EPYC), summing to 97 s.", "PBEsol+U DFPT permittivity and Born charges with their ground state (24 atoms, 36 k-points, 144-point k-mesh for the field's response in a reduced basis, spin-polarised): 8.4 min on 16 vCPUs (AMD EPYC).", "phono3py and FourPhonon, phonon Boltzmann transport with three-phonon scattering and randomly sampled four-phonon processes, after a fit of force constants to given forces (12 atoms, 675 three-phonon q-points): 2.8 min on 16 vCPUs (AMD EPYC).", "Together these used 44 vCPU-hours."]}}